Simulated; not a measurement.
{"formula": "LiLuCu2F8", "space_group": "I422", "property": "Bader charges", "method": {"name": "r²SCAN+U (U = 3 eV on Cu), with Bader's analysis of the density", "program": "our DFT code", "known_error": "In our tests on over 100 crystals, our DFT code's and VASP's mean charges of an element differed by 0.01 e in the median, and by about 0.3 e at most, in perchlorates, where our DFT code's match a calculation with all the electrons."}, "notes": ["A Bader charge is not an oxidation state: in a salt it's usually smaller, and in an alloy it also counts how the atoms share the space.", "Our own script averages the atoms' charges, and gives any maximum of the density on a bond between two like atoms of a non-metal or metalloid to those atoms.", "The remaining notes are on the crystal's structure and ground state.", "In our tests on five chlorides and bromides, the gap in r²SCAN with a U was up to 1.5 eV too narrow. We have tested no fluoride, whose gap may be several eV too narrow.", "r²SCAN+U can choose the wrong magnetic order, or give one to a crystal that really has none."], "structure": {"cell": {"a": 5.194, "c": 10.136}, "sites": [["Li", "2a", 0, 0, 0], ["Lu", "2b", 0, 0, 0.5], ["Cu", "4d", 0, 0.5, 0.25], ["F", "16k", 0.1819, 0.3099, 0.6197]], "relaxed_in": "r²SCAN+U (U = 3 eV on Cu)", "starting_structure": "a calculated one, made by putting other elements into a structure from the Materials Project or the Crystallography Open Database and relaxing it with the learned potential PET-OMat"}, "values": {"mean_charges_e": {"Li": 0.94, "Lu": 2.38, "Cu": 1.43, "F": -0.77}, "mean_basin_volumes_Å3": {"Li": 3.6, "Lu": 11.1, "Cu": 9.6, "F": 12.8}}, "ground_state": {"method": "r²SCAN+U", "program": "our DFT code", "energy_above_hull_meV_per_atom": 31, "magnetic_order": "antiferromagnetic"}, "run_times": {"this_property": ["Our DFT code, r²SCAN+U single point with Bader charges (24 atoms, 144 k-points, spin-polarised): 37 s on 16 vCPUs (Intel Xeon)."]}}